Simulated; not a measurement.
{"formula": "Li2CoSnO4", "space_group": "C2", "property": "relaxed structure and formation energy", "method": {"name": "r²SCAN+U (U = 2.3 eV on Co)", "program": "dft", "known_error": "On oxides and halides with a U in our tests, it missed measured formation enthalpies by 0.03 eV per atom and volumes by 1% on average. Its competing phases and elements may have used any of our builds. Put on one zero, their energies agreed within 0.13 meV per atom in nine of ten, but about one magnetic run in fifty ended in another state."}, "notes": ["A learned potential took the relaxation's first steps, and DFT finished it. No distortion of lower symmetry was looked for, except any that an order of spins or orbitals brings, so the crystal may be unstable against one.", "The values with spin–orbit coupling rest on a further run, with no atom moved and the spins started along c. All the others leave it out.", "The hull is built from a list of measured and predicted phases of these elements, in the same method. Most of those were relaxed by a learned potential and then loosely by DFT, which in a few left the potential's cell as it was.", "The energies of the metals with a U, and of O₂, F₂ and Cl₂, each have a shift that is fitted to measured formation enthalpies.", "A label such as Li1 counts that element's sites, in the structure's order.", "The formation energy is relative to bcc Li, Co's fitted energy, grey Sn and O₂'s fitted energy.", "Its gap is called direct or indirect in the zone of the magnetic cell, which is twice as large as the crystal's primitive cell and folds its bands.", "In our tests on oxides, the gap in r²SCAN with a U missed measured ones by 0.5 eV on average, and was about as often too wide as too narrow.", "r²SCAN+U can choose the wrong magnetic order, or give one to a crystal that really has none.", "With a U, an order of the d orbitals can distort a crystal far more than it really does."], "caution": "Some of these results are doubtful; see the notes after them.", "structure": {"cell": {"a": 5.905, "b": 5.908, "c": 5.34, "beta": 123.4}, "sites": [["Li", "2a", 0, 0, 0], ["Li", "2b", 0, 0.7509, 0.5], ["Co", "2a", 0, 0.5009, 0], ["Sn", "2b", 0, 0.2498, 0.5], ["O", "4c", 0.2288, 0.2533, 0.9549], ["O", "4c", 0.2447, 0.4996, 0.4879]], "relaxed_in": "r²SCAN+U (U = 2.3 eV on Co)", "before_relaxation": {"source": "a calculated one from the Alexandria database", "space_group": "I-4m2", "cell": {"a": 4.217, "c": 9.104}, "sites": [["Li", "2a", 0, 0, 0], ["Li", "2c", 0, 0.5, 0.25], ["Co", "2b", 0, 0, 0.5], ["Sn", "2d", 0, 0.5, 0.75], ["O", "4e", 0, 0, 0.2569], ["O", "4f", 0, 0.5, 0.5239]]}}, "values": {"formation_energy_eV_per_atom": -1.897, "energy_above_hull_meV_per_atom": 13, "band_gap_eV": 2.13, "gap_is_direct": false, "least_direct_gap_eV": 2.28, "density_g_per_cm3": 5.46, "volume_Å3_per_atom": 9.72, "magnetic_order": "antiferromagnetic", "kind_of_order_is_decided_in_this_method": true, "net_moment_μB_per_formula_unit": 0.0, "formation_energy_with_spin_orbit_eV_per_atom": -1.894, "band_gap_with_spin_orbit_eV": 2.11, "dimensions_of_bonding": 3, "is_polar": false, "nearest_neighbours_Å": {"Sn–O": 2.03, "Li–O": 2.08, "Co–O": 2.09}, "neighbours": {"Li1": "6 O (2 at 2.08, 2 at 2.12 and 2 at 2.28 Å) [LiO₆ octahedron, angles 84 to 96°]", "Li2": "6 O (2 at 2.08, 2 at 2.10 and 2 at 2.43 Å) [LiO₆ octahedron, uneven bonds]", "Co": "6 O (2 at 2.09, 2 at 2.10 and 2 at 2.18 Å) [CoO₆ octahedron, angles 84 to 96°]", "Sn": "6 O (2 at 2.03 and 4 at 2.09 Å) [SnO₆ octahedron]", "O1": "1 Sn at 2.03 Å, 3 Li (1 at 2.08, 1 at 2.12 and 1 at 2.43 Å) and 2 Co at 2.09 and 2.10 Å", "O2": "3 Li (1 at 2.08, 1 at 2.10 and 1 at 2.28 Å), 2 Sn at 2.09 Å and 1 Co at 2.18 Å"}, "shortest_distances_of_other_pairs_Å": {"Li–Sn": 2.95, "Li–Co": 2.95, "Li–Li": 3.05, "Co–Sn": 3.05}, "lowest_mixture_of_other_formulas": [{"formula": "Li2SnO3", "space_group": "C2/c", "share_of_atoms": 0.75, "formation_energy_eV_per_atom": -2.135}, {"formula": "CoO", "space_group": "P6_3mc", "share_of_atoms": 0.25, "formation_energy_eV_per_atom": -1.233, "structure_is_from": "the Materials Project"}], "energy_above_that_mixture_meV_per_atom": 13}, "notes_on_the_results": {"notes": ["The crystal's structure is within 0.1 Å of space group I-4m2.", "The crystal's relaxation began in space group I-4m2 with 8 atoms in the primitive cell, and didn't keep that symmetry.", "Through its 6 O, Li1 shares edges with 4 Li, 4 Co and 4 Sn, and corners with 4 Li (Li–O–Li 169°) and 2 Co. Through its 6 O, Li2 shares edges with 4 Li, 4 Co and 4 Sn, and corners with 4 Li (Li–O–Li 177°) and 2 Sn. Through its 6 O, Co shares edges with 8 Li and 4 Sn, and corners with 2 Li and 4 Co (Co–O–Co 169°). Through its 6 O, Sn shares edges with 8 Li and 4 Co, and corners with 2 Li and 4 Sn (Sn–O–Sn 177°).", "The CoO in the mixture lies 4 meV per atom below its usual form, which is in space group Fm-3m (COD 1533087).", "Another structure of this formula, one from the Materials Project in space group P2/m, lies 5 meV per atom above the crystal, which counts as a tie, and its volume is about 2% larger.", "Occupations of the d shells' natural orbitals, out of 1 for each spin, with U = 2.3 eV on Co: Co, majority 1.00 × 4, 0.99 and minority 0.99 × 2, 0.15, 0.11, 0.05.", "The electrons with a U may settle in several states, and this is the lowest that a search found in this cell. The orbitals with a U have less symmetry than the starting structure, and the atoms were free to follow."]}, "run_times": {"relaxation_and_ground_state": ["The learned potential PET-OMat, first guess at the structure, which DFT may not use (8 atoms): 9 s on 4 vCPUs (AMD EPYC).", "r²SCAN+U single point (8 atoms, 128 k-points, spin-polarised): 36 s on 4 vCPUs (Intel Xeon).", "r²SCAN+U search for the lowest filling of the orbitals, 3 runs (spin-polarised, light settings): from 26 s (16 atoms, 18 k-points) to 1.7 min (8 atoms, 32 k-points) on 4 vCPUs (Intel Xeon), summing to 3.7 min.", "r²SCAN+U single point, 14 runs: from 11 s (8 atoms, 75 k-points, light settings) to 35 s (8 atoms, 128 k-points, spin-polarised) on 4 vCPUs (Intel Xeon), summing to 5.5 min.", "r²SCAN+U relaxation (8 atoms, 128 k-points, spin-polarised, 6 steps): 57 s on 4 vCPUs (Intel Xeon).", "r²SCAN+U relaxation, 5 runs (spin-polarised): from 15 s (8 atoms, 128 k-points, 5 steps) to 60 s (16 atoms, 294 k-points, 2 steps) on 16 vCPUs (Intel Xeon), summing to 2.5 min.", "r²SCAN+U single point with band energies, 2 runs (16 atoms, 294 k-points, spin-polarised): 29 s (bands at 24 k-points) and 42 s (bands at 115 k-points) on 16 vCPUs (Intel Xeon).", "r²SCAN+U single point with band energies (16 atoms, 48 k-points, bands at 12 k-points, spin-polarised): 29 s on 4 vCPUs (Intel Xeon).", "r²SCAN+U+SOC single point with band energies (16 atoms, 48 k-points, bands at 12 k-points): 19 s on 16 vCPUs (Intel Xeon).", "Together these used 1.8 vCPU-hours."]}}